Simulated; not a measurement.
{"material": "amorphous SiO₂/largely crystalline HfO₂ with an oxide layer of 75% Ge and 25% Ce", "family": "dipole layers between amorphous silica and largely crystalline hafnia", "design": {"dopant": "Ge", "codopant": "Ce", "share": 25}, "added_cations_1e14_per_cm2": {"Ce": 1.81, "Ge": 5.44}, "method": "Learned potentials made this structure. NEP89 quenched the two films, and PET-MAD relaxed them, and then, with every mass set to 25 u, melted the middle of the stack at 5000 K, held it at 3200 K for 4.5 ps, cooled it to 1400 K in 9 ps and then to 100 K, and relaxed it. r²SCAN at 500 eV (PAW, Γ point, dipole correction) then relaxed it for up to 12 steps, towards 0.12 eV/Å. Atoms tagged 0 stayed where the potentials put them, and those tagged 2 moved as one body. The undoped stacks' and crystalline oxides' values were calculated beforehand in the DFT code, with the same PAW files. A threshold shift is the vacuum step of a blank, which is the same stack with a layer of HfO₂, less this stack's.", "check_against_measurements": "This method missed its check: for six elements, differences between mean shifts were 0.32 V off, where 0.25 was allowed and predicting no change gives 0.44. That supports a large change's direction, and not its size. The other quantities are unchecked. No measured shift was compared for Ce. No measured shift was compared for Ge.", "limits": "There is no silicon channel, gate metal or fixed charge, and the layer was put at the interface by hand. The potentials have no explicit long-range electrostatics. PET-MAD's energies favour large dipoles more than r²SCAN's do, so it probably exaggerates differences between layers. The slab's free faces can set its gap. The melt's height is fixed by an assumed volume for each oxide, which the added thickness mostly repeats.", "note": "This is one small glass. Its step scatters from glass to glass by 0.6 to 1.2 V, depending on the layer, so only the mean of many is a prediction. A state's shares are as the DFT code divides it among the atoms, and another division would give other shares.", "zero_of_the_shifts": "The blank only adds HfO₂ to HfO₂, which should shift nothing, yet its vacuum step lies 0.26 ± 0.05 V from that of the stack with no layer, for an unknown cause. So the zero of these shifts is unsure by about that much, and those from the blank were mostly more negative than the measured ones.", "threshold_shift_of_all_cells_V": {"mean": -0.281, "standard_error": 0.07, "cells": 121, "mean_from_the_stack_with_no_layer": -0.006}, "r2SCAN": {"vacuum_step_hafnia_less_silica_eV": 0.468, "slab_gap_eV": 0.324, "highest_filled_state_shares": {"Si": 0.0, "O": 0.95, "Hf": 0.05, "Ge": 0.0, "Ce": 0.0}, "lowest_empty_state_shares": {"Si": 0.0, "O": 0.04, "Hf": 0.0, "Ge": 0.0, "Ce": 0.96}, "threshold_shift_V": -2.334, "largest_force_left_eV_per_angstrom": 0.053, "dopants": {"Ce": {"effective_coordination_number": 4.03, "oxygen_bond_angstrom": 2.167, "share_of_its_oxygens_on_Si": 0.56, "share_of_its_oxygens_on_Hf": 0.33}, "Ge": {"effective_coordination_number": 4.25, "oxygen_bond_angstrom": 1.787, "share_of_its_oxygens_on_Si": 0.33, "share_of_its_oxygens_on_Hf": 0.58}}, "Si_O_Si_bridges": 39, "oxygens_on_one_Si": 18, "O_O_bonds": 0}, "structure_from_the_learned_potentials": {"cell_angstrom": [10.5, 10.5, 29.0], "elements": "Si O O O O Si O Si O O O O O O O O Si O O O O Si Si O Si Si Si Si O O O O O O O O O Si O O O Si Si O O O Si O Si Si Si Si O O Si O O O O O O O Si Si O O Si Si O Si O O O O O O O Hf O O O O O O Hf Hf Hf Hf Hf Hf Hf O O Hf Hf Hf Hf Hf Hf Hf Hf Hf Hf O O O O O Hf O O O Hf O O Hf O O O O O O O O O O O O O Hf O O Hf O O O O O Hf O O O O O O O O Ge O Ge Ge Ce O O Ge O O O Ge Ge O O O O O Ce O O", "tags": "000001100110010111111111100010001000000110111110011101001001010011111110221112121112121112222121111112212212211121221112221222122211222211122112111111111111111111111111", "positions_angstrom": [[9.438, 1.567, 7.21], [3.667, 6.087, 7.369], [10.252, 8.343, 5.589], [7.912, 2.169, 7.363], [0.241, 3.894, 8.491], [10.352, 9.261, 11.645], [6.398, 5.198, 16.193], [0.986, 3.529, 7.118], [6.335, 0.138, 7.124], [7.97, 4.567, 12.954], [6.351, 0.348, 11.311], [3.45, 8.221, 8.892], [4.907, 9.695, 5.232], [1.773, 2.055, 10.366], [9.073, 8.654, 8.089], [1.84, 0.678, 13.92], [3.158, 10.178, 13.944], [6.264, 10.015, 13.84], [1.026, 5.658, 10.31], [2.849, 3.673, 12.204], [1.356, 8.827, 12.127], [6.264, 7.372, 10.669], [6.661, 10.169, 15.426], [5.536, 8.457, 11.622], [10.247, 4.996, 9.579], [6.342, 1.71, 7.479], [2.511, 9.424, 8.302], [1.383, 8.343, 5.793], [9.268, 9.088, 12.801], [2.467, 2.821, 7.24], [5.47, 8.047, 7.173], [5.261, 2.635, 6.663], [7.48, 1.026, 15.82], [9.355, 0.16, 6.429], [1.267, 4.969, 6.443], [10.402, 2.577, 6.354], [9.43, 6.233, 8.829], [3.481, 10.419, 5.644], [10.253, 1.352, 8.604], [1.77, 10.237, 9.417], [5.227, 6.662, 9.554], [2.72, 5.62, 6.123], [6.984, 5.818, 13.168], [9.329, 4.199, 10.663], [6.002, 1.828, 9.054], [4.022, 10.334, 12.584], [3.112, 2.866, 10.804], [7.583, 8.795, 5.844], [6.082, 9.27, 6.309], [6.048, 1.798, 10.657], [5.591, 9.908, 12.372], [9.016, 7.705, 9.346], [2.229, 6.995, 5.359], [10.37, 0.278, 11.033], [9.071, 9.065, 6.5], [2.196, 9.582, 5.074], [6.656, 0.758, 19.495], [1.453, 8.596, 7.399], [3.56, 4.339, 5.456], [7.49, 7.933, 9.838], [3.37, 10.364, 7.284], [10.037, 8.207, 10.454], [4.518, 7.212, 8.182], [3.714, 2.834, 6.143], [8.578, 3.827, 15.423], [2.12, 10.059, 16.664], [10.255, 6.811, 17.641], [8.507, 3.507, 11.882], [0.857, 3.848, 14.706], [0.743, 0.921, 9.837], [4.512, 2.087, 11.119], [3.457, 1.497, 5.213], [0.202, 9.795, 21.9], [3.706, 2.021, 22.108], [3.108, 3.659, 17.948], [8.303, 2.421, 17.758], [5.468, 5.4, 13.635], [7.205, 0.549, 23.488], [5.066, 7.32, 15.827], [7.201, 9.795, 21.901], [3.687, 8.811, 18.092], [4.16, 6.124, 18.806], [0.45, 8.168, 18.26], [5.453, 6.956, 23.919], [3.697, 4.453, 19.709], [3.704, 0.547, 23.487], [6.992, 7.209, 16.571], [7.222, 9.358, 19.61], [0.133, 9.733, 19.474], [1.953, 8.386, 22.384], [8.954, 3.139, 22.404], [8.952, 4.513, 23.873], [1.954, 1.699, 23.924], [9.358, 8.196, 14.588], [5.454, 8.386, 22.384], [1.976, 1.923, 18.461], [6.887, 3.133, 16.268], [7.069, 2.638, 19.509], [2.513, 7.168, 18.644], [1.707, 4.257, 16.522], [3.672, 9.912, 19.825], [7.202, 5.805, 23.498], [3.703, 5.806, 23.498], [5.357, 8.843, 20.296], [8.952, 6.954, 23.919], [5.452, 9.76, 23.851], [7.698, 8.949, 15.664], [1.951, 4.513, 23.873], [5.454, 3.138, 22.405], [1.244, 6.192, 17.112], [2.076, 2.101, 16.223], [1.939, 3.138, 20.207], [0.203, 5.805, 23.497], [2.848, 8.67, 14.384], [3.701, 4.546, 21.919], [0.204, 0.549, 23.487], [8.964, 3.266, 20.259], [6.036, 3.339, 17.978], [9.689, 5.881, 18.816], [0.202, 4.547, 21.917], [5.453, 4.514, 23.872], [7.204, 4.547, 21.918], [0.21, 0.857, 18.04], [0.204, 2.024, 22.108], [8.956, 9.758, 23.852], [1.952, 6.955, 23.917], [5.313, 3.322, 20.347], [3.703, 7.269, 22.102], [0.202, 7.268, 22.1], [8.954, 8.384, 22.384], [0.533, 3.526, 17.985], [9.176, 6.99, 16.462], [1.955, 3.138, 22.404], [8.954, 1.698, 23.926], [7.203, 7.268, 22.101], [7.205, 2.023, 22.109], [2.903, 6.522, 12.77], [6.722, 6.18, 11.598], [0.124, 4.416, 19.776], [5.456, 1.698, 23.926], [1.954, 9.76, 23.852], [6.982, 7.807, 18.349], [9.036, 8.77, 20.312], [3.698, 9.794, 21.899], [1.83, 0.429, 19.863], [2.14, 8.479, 20.192], [10.049, 1.559, 15.614], [4.924, 5.688, 15.291], [1.84, 5.658, 19.805], [3.889, 10.208, 16.875], [1.782, 7.674, 13.406], [3.489, 2.748, 14.234], [3.428, 4.05, 9.748], [8.734, 10.066, 18.199], [9.063, 0.982, 17.182], [3.848, 0.872, 18.28], [5.363, 2.82, 14.9], [4.023, 0.437, 15.105], [9.811, 3.057, 14.54], [1.073, 0.504, 15.597], [7.218, 2.764, 11.217], [3.406, 4.818, 15.402], [7.666, 6.899, 14.127], [5.612, 9.866, 16.631], [0.409, 6.985, 14.147], [3.027, 5.786, 10.869], [9.468, 2.59, 12.858], [10.457, 9.619, 15.369]]}, "structure_after_r2SCAN": {"cell_angstrom": [10.5, 10.5, 29.0], "elements": "Si O O O O Si O Si O O O O O O O O Si O O O O Si Si O Si Si Si Si O O O O O O O O O Si O O O Si Si O O O Si O Si Si Si Si O O Si O O O O O O O Si Si O O Si Si O Si O O O O O O O Hf O O O O O O Hf Hf Hf Hf Hf Hf Hf O O Hf Hf Hf Hf Hf Hf Hf Hf Hf Hf O O O O O Hf O O O Hf O O Hf O O O O O O O O O O O O O Hf O O Hf O O O O O Hf O O O O O O O O Ge O Ge Ge Ce O O Ge O O O Ge Ge O O O O O Ce O O", "tags": "000001100110010111111111100010001000000110111110011101001001010011111110221112121112121112222121111112212212211121221112221222122211222211122112111111111111111111111111", "positions_angstrom": [[9.438, 1.567, 7.21], [3.667, 6.087, 7.369], [10.252, 8.343, 5.589], [7.912, 2.169, 7.363], [0.241, 3.894, 8.491], [10.199, 9.265, 11.644], [6.17, 5.237, 16.019], [0.986, 3.529, 7.118], [6.335, 0.138, 7.124], [7.755, 4.472, 12.917], [6.14, 0.235, 11.226], [3.45, 8.221, 8.892], [4.907, 9.695, 5.232], [1.705, 2.045, 10.387], [9.073, 8.654, 8.089], [1.593, 0.64, 13.841], [2.909, 10.139, 13.882], [6.038, 10.06, 13.787], [0.964, 5.602, 10.391], [2.771, 3.637, 12.226], [1.178, 8.825, 12.184], [6.218, 7.332, 10.635], [6.396, 10.192, 15.386], [5.432, 8.348, 11.624], [10.203, 4.972, 9.594], [6.342, 1.71, 7.479], [2.511, 9.424, 8.302], [1.383, 8.343, 5.793], [9.042, 9.108, 12.724], [2.467, 2.821, 7.24], [5.47, 8.047, 7.173], [5.261, 2.635, 6.663], [7.228, 1.037, 15.789], [9.355, 0.16, 6.429], [1.267, 4.969, 6.443], [10.402, 2.577, 6.354], [9.43, 6.233, 8.829], [3.481, 10.419, 5.644], [10.253, 1.352, 8.604], [1.765, 10.23, 9.423], [5.198, 6.621, 9.527], [2.72, 5.62, 6.123], [6.805, 5.757, 13.075], [9.208, 4.179, 10.619], [5.943, 1.805, 9.032], [3.797, 10.193, 12.519], [3.037, 2.848, 10.826], [7.583, 8.795, 5.844], [6.082, 9.27, 6.309], [5.955, 1.725, 10.632], [5.386, 9.831, 12.329], [8.97, 7.692, 9.335], [2.229, 6.995, 5.359], [10.285, 0.261, 10.998], [9.071, 9.065, 6.5], [2.196, 9.582, 5.074], [6.317, 0.812, 19.398], [1.453, 8.596, 7.399], [3.56, 4.339, 5.456], [7.431, 7.923, 9.799], [3.37, 10.364, 7.284], [9.967, 8.185, 10.46], [4.518, 7.212, 8.182], [3.714, 2.834, 6.143], [8.378, 3.852, 15.383], [1.828, 10.091, 16.597], [9.908, 6.827, 17.578], [8.396, 3.465, 11.844], [0.662, 3.894, 14.684], [0.709, 0.892, 9.842], [4.431, 2.068, 11.086], [3.457, 1.497, 5.213], [-0.19, 9.812, 21.837], [3.314, 2.038, 22.045], [2.807, 3.646, 17.906], [8.015, 2.441, 17.724], [5.239, 5.413, 13.464], [6.813, 0.566, 23.426], [4.804, 7.351, 15.655], [6.809, 9.812, 21.838], [3.353, 8.807, 18.027], [3.785, 6.14, 18.746], [0.075, 8.18, 18.212], [5.061, 6.972, 23.856], [3.326, 4.486, 19.679], [3.312, 0.564, 23.424], [6.682, 7.254, 16.541], [6.851, 9.41, 19.573], [-0.245, 9.746, 19.433], [1.561, 8.403, 22.321], [8.562, 3.156, 22.341], [8.56, 4.53, 23.81], [1.562, 1.716, 23.861], [9.056, 8.19, 14.51], [5.061, 8.402, 22.321], [1.642, 1.923, 18.401], [6.673, 3.201, 16.249], [6.716, 2.703, 19.477], [2.146, 7.191, 18.598], [1.444, 4.326, 16.531], [3.3, 9.926, 19.779], [6.81, 5.822, 23.436], [3.31, 5.823, 23.435], [4.982, 8.881, 20.226], [8.56, 6.971, 23.856], [5.06, 9.777, 23.788], [7.41, 8.949, 15.593], [1.559, 4.53, 23.81], [5.062, 3.154, 22.342], [0.906, 6.238, 17.032], [1.838, 2.12, 16.126], [1.56, 3.155, 20.133], [-0.189, 5.822, 23.434], [2.595, 8.657, 14.413], [3.309, 4.562, 21.856], [-0.188, 0.566, 23.424], [8.611, 3.282, 20.198], [5.824, 3.545, 17.935], [9.337, 5.854, 18.711], [-0.19, 4.564, 21.854], [5.061, 4.531, 23.81], [6.812, 4.564, 21.855], [-0.094, 0.847, 17.928], [-0.189, 2.041, 22.046], [8.564, 9.775, 23.789], [1.56, 6.972, 23.854], [4.913, 3.309, 20.268], [3.311, 7.286, 22.039], [-0.19, 7.285, 22.038], [8.561, 8.401, 22.321], [0.23, 3.539, 17.892], [8.84, 7.008, 16.388], [1.563, 3.155, 22.341], [8.562, 1.714, 23.863], [6.811, 7.285, 22.038], [6.813, 2.04, 22.047], [2.625, 6.468, 12.864], [6.681, 6.09, 11.484], [-0.232, 4.412, 19.717], [5.064, 1.715, 23.863], [1.562, 9.777, 23.789], [6.64, 7.842, 18.307], [8.661, 8.784, 20.248], [3.306, 9.811, 21.836], [1.474, 0.46, 19.802], [1.766, 8.51, 20.122], [9.792, 1.561, 15.529], [4.69, 5.714, 15.134], [1.463, 5.679, 19.736], [3.595, 10.19, 16.842], [1.512, 7.66, 13.468], [3.213, 2.704, 14.365], [3.343, 4.068, 9.793], [8.41, 10.088, 18.162], [8.752, 0.994, 17.133], [3.525, 0.878, 18.218], [5.122, 2.814, 14.919], [3.759, 0.433, 15.037], [9.625, 3.087, 14.521], [0.773, 0.481, 15.508], [7.16, 2.628, 11.195], [3.194, 4.819, 15.36], [7.447, 6.892, 13.982], [5.331, 9.876, 16.577], [0.109, 6.962, 14.12], [2.964, 5.724, 11.016], [9.384, 2.606, 12.827], [10.181, 9.598, 15.278]]}, "run_times": ["melt and quench of 2 cells with the learned potential PET-MAD, 64 runs (168 atoms): 2,099 to 6,248 s each on 4 vCPUs (AMD EPYC, Intel Xeon).", "r²SCAN relaxation, 127 runs (168 atoms): 336 to 10,335 s each on 16 vCPUs (AMD EPYC, Intel Xeon).", "HSE06 single point, 4 runs (168 atoms): 605 to 1,280 s each on 16 vCPUs (AMD EPYC, Intel Xeon)."]}